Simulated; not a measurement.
{"title": "the dangling bond of (*Si)₃Si• taking Br from HBr, on Si(111), with one F on each top Si atom", "sort": "a dangling bond's halogenation", "process": "chemical etching, by neutral molecules or atoms in a vacuum, with no ions, light or solvent", "equation": "(*Si)₃Si• + HBr(g) → (*Si)₃SiBr + H(g)", "notation": "A star marks an atom that is bound to the rest of the solid, a dot a dangling bond, and (g) one molecule or atom in the gas.", "surface": "Si(111), with one F on each top Si atom. On the reacting Si atom, F was taken off, which leaves a dangling bond.", "molecules": ["HBr, hydrogen bromide"], "series": [{"series": "A dangling bond takes a halogen from a molecule (the surface: Si(111), with one F on each top Si atom; the site: 1; the atom's end groups: none; the atom's bonds to the solid: 3)", "what_changes": "the etchant", "here": "HBr"}, {"series": "A dangling bond takes a halogen from a molecule (the etchant: HBr; the atom's end groups: none; the atom's bonds to the solid: 3)", "what_changes": "the surface and its site", "here": "Si(111), with one F on each top Si atom; site 1; (*Si)₃Si"}], "method": {"slab": "The slab was cut from the bulk crystal, with 3 bilayers and an H-capped back. The lowest bilayer and its H are held. For this record DFT relaxed all but the 27 held atoms of the slab's 71 (Si₅₄H₉F₈), in a periodic cell of 11.53 by 11.53 Å at 120° (1.15 nm²) that is 30 Å high.", "dft": "Plane-wave PAW DFT, with a cutoff of 570 eV (around which the plane waves fade out), a 2×2 mesh of k-points shifted from Γ by 0.5 and 0.5 of a step, Gaussian smearing of 0.01 eV and a dipole correction. Each gas is one molecule in a box, at the same cutoff. Structures were converged on r²SCAN+rVV10's own forces, to 0.03 eV/Å unless a doubt says otherwise, by our optimiser, in which a learned potential only chooses the next point. Each energy is then a single point with a search for lower electronic states, magnetic ones included. The values in HSE06-D3(BJ), rev-vdW-DF2 and RPBE are such single points on r²SCAN+rVV10's structures, and not those methods' own minima or saddles. RPBE has no dispersion term, so can put a state that dispersion binds, as it does a large adsorbed molecule, far too high.", "search": "Paths were searched with the potential PET-MAD (PET-MAD-S 1.6, learned from r²SCAN without spin), with D3(BJ) added. From 1 choice of reacting atoms it relaxed 110 poses with the bonds half made, tried to climb from 16 of them to saddles, and drove the bonds from 10 other starts, and found 13 paths, repeats included. One of the lowest paths was then tried in DFT. Each saddle has a negative curvature in DFT, and was followed down on both sides. A lower path, or another reaction altogether, may exist. Any barrier between the gas and the path's start wasn't searched for in DFT. Beside those counts, a second search from 35 new starts, with another learned potential, offered DFT one further path. The path that is given came from it. The lowest product was also sought by a second search, from new starts.", "clusters": "A value “on a cluster” is the slab's in HSE06-D3(BJ), plus the named method's less HSE06-D3(BJ)'s on H10BrSi4, which is cut from each structure around the reacting atoms, with H on its 9 cut bonds. A gas is its own cluster. Those runs are the DFT code's, all-electron and scalar-relativistic, with the functionals in x2c-TZVPPall with added diffuse functions, and with no counterpoise correction. CCSD(T) is on restricted Hartree–Fock orbitals, with a frozen core and frozen natural orbitals, in x2c-TZVPPall, and MP2 adds the step to x2c-QZVPPall with diffuse functions, without extrapolating. Whatever the cluster leaves out, such as most of a molecule's binding by dispersion, stays the hybrid's. As a test of the cut, the change from r²SCAN+rVV10 to HSE06-D3(BJ) in the barrier differs by 0.05 eV between cluster and slab, or 9% of that value.", "zero_point_terms": "They are harmonic, from the vibrations of 6 atoms at and around the reacting bonds, with all the others held.", "warnings": "The optimiser's points go through the program's interface for dynamics, which can warn of a trajectory's energy whenever the search jumps to an unrelated structure. A real change of electronic state at a given structure shows against its single point, and is then listed as a doubt."}, "known_errors": ["For five abstractions of H from silanes and germane by H or Br atoms in the gas, whose measured activation energies are 0.03 to 0.22 eV, r²SCAN+rVV10 and HSE06-D3(BJ) gave no barrier, and CCSD(T) on r²SCAN+rVV10's paths was 67% too low, so all missed our mark.", "In a random 44 steps with a whole barrier, a harder search from another seed moved that by a mean 0.04 eV (3%), and lowered no highest saddle by over 0.05 eV, but in two it found only a barrier 0.3 or 0.5 eV (5 or 48%) higher. Of eight with a partial or stray path, it lowered one by 1.05 eV (75% of those barriers' mean). Of 11 with no barrier, it gave a saddle in one. ", "Energies are electronic ones, extrapolated to no smearing, with no zero-point, thermal or entropy terms and no spin–orbit coupling. They hold for this slab and coverage, and the slab's size wasn't varied for this case."], "doubts": ["Semilocal DFT spreads an unpaired electron too widely, which usually lowers a radical's barriers, and can remove them.", "The full, ordered layer is an idealised ending."], "reacting_bonds": {"mechanism_searched": "The reacting Si atom takes Br from the molecule, whose rest leaves as a radical. Its taking H instead wasn't searched, and may be easier.", "site_and_mechanism": "directly", "bonds_to_form": ["Si46–Br72"], "bonds_to_break": ["Br72–H73"]}, "outcome": "One saddle was found on the path.", "values": [{"quantity": "barrier", "definition": "The energy of the saddle less that of the adsorbed complex. The path itself starts 0.11 eV above the latter, and no barrier between those two was calculated.", "eV": {"r²SCAN+rVV10": 0.57, "CCSD(T) on a cluster": 0.77, "HSE06-D3(BJ)": 0.69, "rev-vdW-DF2": 0.66, "RPBE": 0.74, "ωB97M-V on a cluster": 0.81}, "agreement": "The slab's 3 methods with dispersion span 0.12 eV, or 21% of r²SCAN+rVV10's value.", "zero_point_term_to_add_eV": {"r²SCAN+rVV10": -0.15}}, {"quantity": "saddle's energy from the gas", "definition": "The energy of the saddle less that of the reactants apart. It's negative where the saddle lies below the gas's level.", "eV": {"r²SCAN+rVV10": 0.3, "CCSD(T) on a cluster": 0.51, "HSE06-D3(BJ)": 0.36, "rev-vdW-DF2": 0.38, "RPBE": 0.76, "ωB97M-V on a cluster": 0.51}, "agreement": "The slab's 3 methods with dispersion agree on the sign, and span 0.08 eV, or 27% of r²SCAN+rVV10's value. RPBE, without dispersion, has the same sign as r²SCAN+rVV10.", "zero_point_term_to_add_eV": {"r²SCAN+rVV10": -0.12}}, {"quantity": "reverse barrier", "definition": "The energy of the saddle less that of the path's end.", "eV": {"r²SCAN+rVV10": 0.04, "CCSD(T) on a cluster": 0.24, "HSE06-D3(BJ)": 0.15, "rev-vdW-DF2": 0.0, "RPBE": 0.08, "ωB97M-V on a cluster": 0.25}, "agreement": "The slab's 3 methods with dispersion span 0.15 eV.", "zero_point_term_to_add_eV": {"r²SCAN+rVV10": 0.0}}, {"quantity": "largest rise", "definition": "Each method's own largest rise from one state to a later one, between the reactants and the products, among the states that it calculated. In r²SCAN+rVV10 it's from the adsorbed complex to the saddle.", "eV": {"r²SCAN+rVV10": 0.57, "CCSD(T) on a cluster": 0.77, "HSE06-D3(BJ)": 0.69, "rev-vdW-DF2": 0.7, "RPBE": 0.76, "ωB97M-V on a cluster": 0.81}, "agreement": "The slab's 3 methods with dispersion span 0.13 eV, or 23% of r²SCAN+rVV10's value.", "zero_point_term_to_add_eV": {"r²SCAN+rVV10": -0.15}}, {"quantity": "adsorption energy", "definition": "The energy of the adsorbed complex less that of the reactants apart. It's negative where the gas binds, before it reacts. Only places near the reacting sites were searched.", "eV": {"r²SCAN+rVV10": -0.27, "CCSD(T) on a cluster": -0.26, "HSE06-D3(BJ)": -0.33, "rev-vdW-DF2": -0.29, "RPBE": 0.01, "ωB97M-V on a cluster": -0.29}, "agreement": "The slab's 3 methods with dispersion agree on the sign, and span 0.06 eV, or 22% of r²SCAN+rVV10's value.", "zero_point_term_to_add_eV": {"r²SCAN+rVV10": 0.03}}, {"quantity": "reaction energy", "definition": "The energy of the products apart less that of the reactants apart. It's negative where the step releases energy. The surface after was relaxed from this path's end, and may not be in its lowest form.", "eV": {"r²SCAN+rVV10": 0.29, "CCSD(T) on a cluster": 0.27, "HSE06-D3(BJ)": 0.22, "rev-vdW-DF2": 0.41, "RPBE": 0.64, "ωB97M-V on a cluster": 0.21}, "agreement": "The slab's 3 methods with dispersion agree on the sign, and span 0.19 eV, or 66% of r²SCAN+rVV10's value. RPBE, without dispersion, has the same sign as r²SCAN+rVV10.", "zero_point_term_to_add_eV": {"r²SCAN+rVV10": -0.13}}, {"quantity": "reaction energy before anything leaves", "definition": "The energy of the path's end less that of the reactants apart.", "eV": {"r²SCAN+rVV10": 0.26, "CCSD(T) on a cluster": 0.27, "HSE06-D3(BJ)": 0.22, "rev-vdW-DF2": 0.38, "RPBE": 0.68, "ωB97M-V on a cluster": 0.26}, "agreement": "The slab's 3 methods with dispersion agree on the sign, and span 0.16 eV, or 62% of r²SCAN+rVV10's value. RPBE, without dispersion, has the same sign as r²SCAN+rVV10.", "zero_point_term_to_add_eV": {"r²SCAN+rVV10": -0.12}}, {"quantity": "desorption energy of what leaves", "definition": "The energy of the products apart less that of the path's end. It includes the surface's relaxation afterwards, and no barrier to it was searched for.", "eV": {"r²SCAN+rVV10": 0.03, "CCSD(T) on a cluster": -0.01, "HSE06-D3(BJ)": 0.0, "rev-vdW-DF2": 0.04, "RPBE": -0.04, "ωB97M-V on a cluster": -0.06}, "agreement": "The slab's 3 methods with dispersion span 0.04 eV. ωB97M-V on a cluster has the opposite sign to r²SCAN+rVV10.", "zero_point_term_to_add_eV": {"r²SCAN+rVV10": -0.01}}], "rate_constants": {"about": "log₁₀ of rates in s⁻¹ over one saddle at one site, by harmonic transition-state theory. Each takes its method's energies, and r²SCAN+rVV10's quantum vibrations of the atoms that the zero-point terms cover, with those under 50 cm⁻¹ raised to that. The spread is that of the methods with dispersion. It isn't the whole error, since tunnelling, other paths, anharmonic motion and the other atoms' entropy are left out. None is given where a barrier is too low for the theory, or from a molecule that the method binds by under 3kT. They haven't been checked against measurements, and aren't rates of growth or etching.", "tables": [{"of": "From the gas over the saddle. It's for a free site and an ideal gas at 1 Torr, and holds while adsorbed molecules mostly desorb again. None is given where they would mostly fill the site.", "rates": [{"celsius": 25, "log10_per_second": {"r²SCAN+rVV10": 0.2, "CCSD(T) on a cluster": -3.3, "HSE06-D3(BJ)": -0.9, "rev-vdW-DF2": -1.0, "RPBE": -7.4, "ωB97M-V on a cluster": -3.4}, "spread_in_decades": 3.6}, {"celsius": 250, "log10_per_second": {"r²SCAN+rVV10": 1.9, "CCSD(T) on a cluster": -0.1, "HSE06-D3(BJ)": 1.3, "rev-vdW-DF2": 1.2, "RPBE": -2.5, "ωB97M-V on a cluster": -0.1}, "spread_in_decades": 2.0}, {"celsius": 600, "log10_per_second": {"r²SCAN+rVV10": 3.0, "CCSD(T) on a cluster": 1.8, "HSE06-D3(BJ)": 2.6, "rev-vdW-DF2": 2.6, "RPBE": 0.4, "ωB97M-V on a cluster": 1.8}, "spread_in_decades": 1.2}]}, {"of": "From the adsorbed complex over the saddle. The molecule can desorb instead, so this doesn't rank gases by how readily they react.", "rates": [{"celsius": 25, "log10_per_second": {"r²SCAN+rVV10": 5.6, "CCSD(T) on a cluster": 2.2, "HSE06-D3(BJ)": 3.5, "rev-vdW-DF2": 4.0, "RPBE": null, "ωB97M-V on a cluster": 1.6}, "spread_in_decades": 4.0}, {"celsius": 250, "log10_per_second": {"r²SCAN+rVV10": 8.9, "CCSD(T) on a cluster": 6.9, "HSE06-D3(BJ)": 7.7, "rev-vdW-DF2": 8.0, "RPBE": null, "ωB97M-V on a cluster": 6.6}, "spread_in_decades": 2.3}, {"celsius": 600, "log10_per_second": {"r²SCAN+rVV10": 10.7, "CCSD(T) on a cluster": 9.5, "HSE06-D3(BJ)": 10.0, "rev-vdW-DF2": 10.1, "RPBE": null, "ωB97M-V on a cluster": 9.3}, "spread_in_decades": 1.4}]}]}, "notes": ["A separate search over sites and conformers found no product of this equation alone that lies more than 0.05 eV below this path's."], "states": {"about": "All of these are r²SCAN+rVV10's, unless a key names another method. An atom's number is its place in the cell, and a bonded neighbour is any atom within about 1.3 times the sum of the covalent radii, which at a saddle can be a mere contact. Energies count from the surface before the step, with any arriving gas far away. An imaginary wavenumber is from DFT's curvature along a direction that the optimiser's model gave, so its size is a lower limit. Stiff vibrations are the harmonic ones above 1300 cm⁻¹, of the atoms around the reacting bonds alone. Bader's charges are left out where their basins were doubtful, and on a slab with covalent bonds between like atoms, where their signs can mislead. Löwdin's are on another scale, and are too positive by the electrons that their orbitals miss, as their mean shows. Atoms' moments are Hirshfeld's. A slab's gap and edges are those of the whole thin slab at its k-points, surface states and underside included, so they aren't the material's own. Those points omit Γ, so they can overstate even the slab's gap, and serve only to compare states. Where a molecule has no bound empty level, its LUMO is a state of its box. The dipole is the whole cell's, and is positive where its positive end is on top.", "in_order": [{"state": "the surface before the step", "is": "a minimum", "bonded_neighbours_Å": {"Si46": "Si37 2.33, Si45 2.33, Si43 2.33"}, "loewdin_charges_e": {"Si46": 0.08, "mean of all atoms": 0.05}, "moments_muB": {"cell": 1.0, "Si46": 0.61}, "gap_eV": {"r²SCAN+rVV10": 1.17, "HSE06-D3(BJ)": 1.58}, "band_edges_from_the_vacuum_eV": {"r²SCAN+rVV10": {"highest_filled": -6.63, "lowest_empty": -5.46}, "HSE06-D3(BJ)": {"highest_filled": -6.99, "lowest_empty": -5.41}}, "dipole_e_Å": -1.08}, {"state": "the arriving gas", "is": "a molecule of HBr", "lengths_Å": {"Br72–H73": 1.42}, "stiff_vibrations_per_cm": [2637], "bonded_neighbours_Å": {"Br72": "H73 1.42", "H73": "Br72 1.42"}, "loewdin_charges_e": {"Br72": -0.14, "H73": 0.22, "mean of all atoms": 0.04}, "homo_lumo_gap_eV": {"r²SCAN+rVV10": 6.8, "HSE06-D3(BJ)": 7.31}}, {"state": "the adsorbed complex", "is": "a minimum off the path, the lowest that was found with the gas whole, which may lie at another site", "energy_eV": -0.27, "lengths_Å": {"Br72–H73": 1.42, "Br72–Si46": 3.37, "H73–F65": 2.14}, "stiff_vibrations_per_cm": [2575], "bonded_neighbours_Å": {"Si46": "Si37 2.32, Si45 2.32, Si43 2.32", "F65": "Si48 1.62", "Br72": "H73 1.42", "H73": "Br72 1.42"}, "loewdin_charges_e": {"Si46": 0.07, "F65": -0.47, "Br72": -0.07, "H73": 0.22, "mean of all atoms": 0.05}, "moments_muB": {"cell": 1.0, "Si46": 0.53}, "gap_eV": {"r²SCAN+rVV10": 0.97, "HSE06-D3(BJ)": 1.32}, "dipole_e_Å": -0.95}, {"state": "the path's start", "is": "a minimum", "energy_eV": -0.15, "lengths_Å": {"Si46–Br72": 3.25, "Br72–H73": 1.43}}, {"state": "the saddle", "is": "a saddle", "energy_eV": 0.3, "lengths_Å": {"Si46–Br72": 2.31, "Br72–H73": 1.97}, "angles_deg": {"H73–Br72–Si46": 179}, "imaginary_wavenumber_per_cm": 327, "bonded_neighbours_Å": {"Si46": "Br72 2.31, Si45 2.34, Si37 2.34, Si43 2.34", "Br72": "Si46 2.31", "H73": "none"}, "loewdin_charges_e": {"Si46": 0.25, "Br72": -0.1, "H73": 0.03, "mean of all atoms": 0.05}, "moments_muB": {"cell": 1.0, "H73": 0.65, "Si46": 0.14, "Br72": 0.11}, "gap_eV": {"r²SCAN+rVV10": 1.3, "HSE06-D3(BJ)": 1.74}, "dipole_e_Å": -1.06}, {"state": "the path's end", "is": "a minimum", "energy_eV": 0.26, "lengths_Å": {"Si46–Br72": 2.23, "Br72–H73": 2.75}, "bonded_neighbours_Å": {"Si46": "Br72 2.23, Si45 2.34, Si37 2.34, Si43 2.34", "Br72": "Si46 2.23", "H73": "none"}, "loewdin_charges_e": {"Si46": 0.31, "Br72": -0.12, "H73": 0.01, "mean of all atoms": 0.05}, "moments_muB": {"cell": 1.0, "H73": 0.92}, "gap_eV": {"r²SCAN+rVV10": 1.3, "HSE06-D3(BJ)": 1.73}, "dipole_e_Å": -1.08}, {"state": "the surface after the step", "is": "a minimum", "lengths_Å": {"Si46–Br72": 2.22}, "bonded_neighbours_Å": {"Si46": "Br72 2.22, Si37 2.34, Si45 2.34, Si43 2.34", "Br72": "Si46 2.22"}, "loewdin_charges_e": {"Si46": 0.32, "Br72": -0.12, "mean of all atoms": 0.05}, "gap_eV": {"r²SCAN+rVV10": 1.3, "HSE06-D3(BJ)": 1.73}, "band_edges_from_the_vacuum_eV": {"r²SCAN+rVV10": {"highest_filled": -6.62, "lowest_empty": -5.32}, "HSE06-D3(BJ)": {"highest_filled": -6.99, "lowest_empty": -5.26}}, "dipole_e_Å": -1.09}, {"state": "the leaving gas", "is": "an atom of H", "bonded_neighbours_Å": {"H73": "none"}, "loewdin_charges_e": {"H73": 0.0, "mean of all atoms": 0.0}, "moments_muB": {"molecule": 1.0, "H73": 1.0}}]}, "structures": {"about": "Positions in Å of the reacting groups and the atoms that hold them, with the vacuum along +z. The minima and saddles are r²SCAN+rVV10's. The slab is periodic in its plane, so two bonded atoms may be printed a cell apart.", "the path's start": "Si37 5.77 5.55 13.77; Si43 1.92 5.55 13.77; Si45 3.84 2.21 13.77; Si46 3.84 4.44 14.42; Br72 3.84 4.58 17.68; H73 3.83 4.62 19.10", "the saddle": "Si37 5.77 5.55 13.77; Si43 1.92 5.55 13.77; Si45 3.84 2.22 13.77; Si46 3.84 4.44 14.51; Br72 3.85 4.44 16.82; H73 3.83 4.48 18.79", "the path's end": "Si37 5.77 5.55 13.77; Si43 1.92 5.55 13.77; Si45 3.84 2.22 13.77; Si46 3.84 4.44 14.52; Br72 3.84 4.45 16.75; H73 3.52 4.90 19.44"}, "run_times": ["r²SCAN+rVV10 relaxation, with the learned potential PET-MAD choosing the steps, 9 runs (71 to 73 atoms): 45 to 473 s each on 16 vCPUs (AMD EPYC, Intel Xeon).", "r²SCAN+rVV10 single point, with a search for lower electronic states, 12 runs (71 to 73 atoms): 81 to 331 s each on 16 vCPUs (AMD EPYC, Intel Xeon).", "search for the step's paths with the learned potential PET-MAD and D3(BJ) (73 atoms): 1,822 s on 16 vCPUs (AMD EPYC).", "starts for a second search with the learned potential PET-MAD and D3(BJ) (73 atoms): 126 s on 8 vCPUs (Intel Xeon).", "searches for saddles and their ends with a learned potential, and not DFT (73 atoms): 17 s on one shared H100.", "single points on a second search's paths with the learned potential PET-MAD and D3(BJ) (73 atoms): 30 s on 4 vCPUs (Intel Xeon).", "r²SCAN+rVV10 relaxation of a molecule in the DFT code, with the learned potential PET-MAD choosing the steps, 2 runs (1 to 2 atoms): 16 to 28 s each on 8 vCPUs (AMD EPYC).", "r²SCAN+rVV10 single point of a molecule in the DFT code, with a search for lower electronic states, 2 runs (1 to 2 atoms): 19 to 33 s each on 8 vCPUs (AMD EPYC).", "r²SCAN+rVV10 search for saddles and their ends in the DFT code, with the learned potential PET-MAD choosing the steps (73 atoms): 1,200 s on 16 vCPUs (AMD EPYC).", "search for the lowest product with the learned potential PET-MAD and D3(BJ) (73 atoms): 53 s on 16 vCPUs (AMD EPYC).", "first guesses at the step's saddles with the learned potential PET-MAD and D3(BJ) (73 atoms): 146 s on 16 vCPUs (AMD EPYC).", "relaxations with a learned potential, and not DFT (72 atoms): 11 s on one shared H100.", "checks of the proposed structures with the learned potential PET-MAD and D3(BJ) (73 atoms): 24 s on 8 vCPUs (AMD EPYC).", "rev-vdW-DF2 single point of a molecule in the DFT code, with a search for lower electronic states, 2 runs (1 to 2 atoms): 14 to 18 s each on 8 vCPUs (AMD EPYC).", "RPBE single point of a molecule in the DFT code, with a search for lower electronic states, 2 runs (1 to 2 atoms): 8 to 9 s each on 8 vCPUs (AMD EPYC).", "HSE06-D3(BJ) single point of a molecule in the DFT code, with a search for lower electronic states, 2 runs (1 to 2 atoms): 10 to 16 s each on 8 vCPUs (AMD EPYC).", "rev-vdW-DF2 single point, with a search for lower electronic states (71 atoms): 71 s on 16 vCPUs (AMD EPYC).", "RPBE single point, with a search for lower electronic states (71 atoms): 190 s on 16 vCPUs (Intel Xeon).", "HSE06-D3(BJ) single point, with a search for lower electronic states (71 atoms): 14 s on one H200.", "rev-vdW-DF2 single points on 4 structures in the DFT code, with a search for lower electronic states (73 atoms): 361 s on 16 vCPUs (Intel Xeon).", "RPBE single points on 4 structures in the DFT code, with a search for lower electronic states (73 atoms): 303 s on 16 vCPUs (AMD EPYC).", "HSE06-D3(BJ) single points on 4 structures in the DFT code, with a search for lower electronic states (73 atoms): 59 s on one H200.", "r²SCAN+rVV10 force constants by finite differences in the DFT code, 5 runs (71 to 73 atoms): 360 to 1,053 s each on 16 vCPUs (AMD EPYC, Intel Xeon).", "r²SCAN+rVV10 force constants by finite differences in the DFT code, 2 runs (1 to 2 atoms): 28 to 32 s each on 8 vCPUs (AMD EPYC).", "single points of a molecule or a capped cluster in HSE06-D3(BJ), ωB97M-V, r²SCAN+rVV10, in a triple-zeta basis, in the DFT code, 7 runs (1 to 15 atoms): 4 to 40 s each on 8 vCPUs (AMD EPYC, Intel Xeon).", "CCSD(T) of a molecule or a capped cluster in a triple-zeta basis, with MP2 in a quadruple-zeta one, in the DFT code, 3 runs (1 to 13 atoms): 3 to 179 s each on 8 vCPUs (AMD EPYC).", "CCSD(T) of a molecule or a capped cluster in a triple-zeta basis, with MP2 in a quadruple-zeta one, in the DFT code, 4 runs (14 to 15 atoms): 79 to 320 s each on 16 vCPUs (AMD EPYC, Intel Xeon)."]}